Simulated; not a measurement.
{"formula": "MgNb2Rh3Sb3", "space_group": "Cc", "property": "Mössbauer parameters", "of": {"nucleus": "121Sb"}, "method": {"name": "r²SCAN", "program": "dft", "known_error": "In our tests its isomer shifts missed 16 measured ones by 0.5 mm/s on average, and its quadrupole couplings missed 83 measured ones of various elements, three of them Sb's, by 10% in the median."}, "notes": ["The parameters are for atoms at rest. Velocities are for the γ ray of 37.13 keV. The coupling is eQVzz, for the ground level's tabulated quadrupole moment Q of −543 mb (Stone, IAEA, INDC(NDS)-0833, 2021). A site's number counts its element's sites in the structure's order.", "The isomer shift is against InSb, from the density at the nucleus by a straight line that is fitted to the measured shifts of 16 sites. In our tests that line put InSb itself at +0.47 mm/s, and not at zero. How well it ranks similar crystals hasn't been tested.", "Spin–orbit coupling is left out, which can move the gradients at and beside Sb. In our tests it moved some heavy elements' by next to nothing, and Bi's in Bi₂Se₃ by over half."], "caution": "The crystal's structure or ground state is in some doubt; see the notes after the results.", "values": {"sites": {"Sb1": {"isomer_shift_mm_per_s": 2.42, "quadrupole_coupling_mm_per_s": 2.5, "Vzz_1e21_V_per_m2": -5.71, "asymmetry": 0.24, "Vzz_axis": "at 90° to its shortest bond (to Rh)"}, "Sb2": {"isomer_shift_mm_per_s": 2.5, "quadrupole_coupling_mm_per_s": -2.29, "Vzz_1e21_V_per_m2": 5.23, "asymmetry": 0.22, "Vzz_axis": "at 64° to its shortest bond (to Rh)"}, "Sb3": {"isomer_shift_mm_per_s": 2.49, "quadrupole_coupling_mm_per_s": 2.62, "Vzz_1e21_V_per_m2": -5.99, "asymmetry": 0.72, "Vzz_axis": "at 47° to its shortest bond (to Rh)"}}, "mean_isomer_shift_mm_per_s": 2.47}, "structure": {"cell": {"a": 7.575, "b": 13.104, "c": 7.579, "beta": 109.57}, "sites": [["Mg", "4a", 0, 0.0849, 0], ["Nb", "4a", 0.002, 0.2508, 0.505], ["Nb", "4a", 0.0046, 0.4169, 0.0049], ["Rh", "4a", 0.3648, 0.4073, 0.1148], ["Rh", "4a", 0.3724, 0.2412, 0.6364], ["Rh", "4a", 0.3943, 0.0836, 0.1358], ["Sb", "4a", 0.2438, 0.0785, 0.7562], ["Sb", "4a", 0.2504, 0.2471, 0.2575], ["Sb", "4a", 0.2625, 0.4191, 0.7478]], "relaxed_in": "r²SCAN", "starting_structure": "a calculated one from the Open Quantum Materials Database"}, "ground_state": {"method": "r²SCAN", "program": "dft", "energy_above_hull_meV_per_atom": 0, "magnetic_order": "none"}, "notes_on_the_results": {"notes": ["By Löwdin's projections, Sb1's valence shell holds 1.55 s and 3.74 p electrons, of which the p orbital along the axis of Vzz holds 1.27 electrons, and the two across it 1.24 each on average; Sb2's valence shell holds 1.53 s and 3.74 p electrons, of which the p orbital along the axis of Vzz holds 1.28 electrons, and the two across it 1.23 each on average; Sb3's valence shell holds 1.54 s and 3.73 p electrons, of which the p orbital along the axis of Vzz holds 1.26 electrons, and the two across it 1.23 each on average. These counts move charge from anions to cations, so they compare only between sites with like neighbours, and to about 0.03 electron. In our tests an imbalance of under 0.2 electron followed the gradient poorly. In a few test crystals an s electron was worth about −19 mm/s of shift, and a p electron +1.", "The remaining notes are on the crystal's structure and ground state.", "Without spin–orbit coupling, a narrow gap in r²SCAN of a compound of Sb, Te, Hg or Tl can be too wide as well as too narrow."]}, "run_times": {"this_property": ["r²SCAN single point with electric field gradients (18 atoms, 96 k-points): 21 s on 16 vCPUs (AMD EPYC).", "r²SCAN single point (18 atoms, 96 k-points): 26 s on 16 vCPUs (AMD EPYC).", "Together these used 13 vCPU-minutes."]}}